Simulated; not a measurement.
{"conductor": "W (bcc)", "boundary": "Σ3 (111)[1-10] symmetric tilt boundary", "disorientation_deg": 60.0, "guest": "S", "series": ["The resistance that guests add to the Σ3 (111)[1-10] symmetric tilt boundary of W (bcc)", "The resistance that S adds to conductors' grain boundaries"], "method": "Landauer transmission at zero bias between two semi-infinite perfect crystals, from plane-wave PAW DFT in our DFT code, in r²SCAN, PBEsol, LAK (the meta-GGA of Lebeda, Aschebrock and Kümmel) and PBEsol+SOC (with spin–orbit coupling), all on one structure. The junction's potential comes from a slab of 54 atoms, with about 15 Å or more of each crystal, k-points that span 38 Å or more, a Gaussian smearing of 0.1 eV and no search for lower electronic states. Each crystal's potential comes from a bulk run of its own. The plane waves fade out smoothly around 330 eV in r²SCAN, 330 eV in PBEsol, 570 eV in LAK and 330 eV in PBEsol+SOC. The conductance per area, G, is averaged over the electrons' energies at 300 K, with the atoms at rest, and is summed over 1,541 inequivalent k-points in r²SCAN, which the program refined. With G₁ and G₂ the perfect crystals' ballistic conductances, the specific resistance is 1/G − (1/G₁ + 1/G₂)/2, a formula that takes the arriving electrons' directions to be randomised. 1 fΩ m² is 10⁻¹⁵ Ω m². Those sizes and methods are of the cell with 5.75 guests per nm². The clean boundary has the same cutoffs, in its own repeat.", "structure_found_by": "The clean boundary is flat, ordered and at 0 K. 3,312 trials on interatomic potentials, ranked by the learned potential PET-MAD, proposed its forms. r²SCAN relaxed the best in a periodic bicrystal, whose boundaries are about 14 Å apart, and this is the lowest that ended soundly, or the simplest that ties with it. It was then set between two perfect crystals at r²SCAN's lattice, which were held at the offset of that bicrystal's grains, and r²SCAN relaxed the 20 Å between them again, in a slab with about 7 Å or more of each. At 1.44 guests per nm², a learned potential proposed the guest's sites, r²SCAN relaxed 4 of them, and the lowest sound one was taken. Each denser cell starts from that site in a smaller repeat, with no new search, so it needn't be the lowest form at its coverage, and whether it would form wasn't calculated. Every cell was relaxed as a bicrystal with guests at one of its two boundaries, whose grains could part and slide, and then between perfect crystals as the clean one was. The guests are an ordered array, and not a random one. The dilute guest had no moment over 0.1 μB, so no cell has spin.", "tests": "On 15 ordered grain boundaries in 11 conductors, 25 Å of each crystal in the slab changed the resistance by at most 0.5%. Relaxing a region about 10 Å thicker around each of those boundaries changed its resistance by at most 2%. As a second code, SIESTA with TBtrans repeated 200 of our smaller ordered boundaries in PBEsol, on the same structures and by the same formula. Of those, 95 had a guest, and 183 were drawn at random. It gave no result on 2 more. Our DFT code's whole resistance differed from SIESTA's by a median 1.3%, and by at most 20%. In seven null tests, in which the guest was the host's own atom in a shaken supercell, the resistance came within 1.5% of the clean boundary's, and our margin for a real change is twice that. Without the refined run, what the guests add in the main method moved by a median 0.2% of the clean boundary's resistance, and by at most 3%, in 51 cells of 19 cases. A null test at copper's coherent twin was then 3.6% off, so without that run the margin is 7% at a boundary that reflects under a tenth.", "lab_check": "We found no usable measurement of what a known amount of an impurity adds to a boundary's resistance. On elemental metals' clean boundaries this method missed its lab check, as in earlier studies, since real polycrystals resisted up to several times as much.", "the_dilute_site": {"about": "In r²SCAN, PBEsol and RPBE, on r²SCAN's structures, scaled to each method's lattice, at a fixed length and at 0 K. A negative energy favours the boundary over the guest's lowest site in the bulk. In 20 tests, twice the area moved such an energy by about 0.04 eV on average (3 to 6% of the mean size), and by 0.2 eV at most. The lab check above isn't of these energies.", "sort": "an added atom", "distance_from_the_boundary's_plane_A": 0.0, "segregation_energy_eV": {"r²SCAN": -3.17, "PBEsol": -2.77, "RPBE": -2.67}}, "by_coverage": [{"guests_per_nm2": 1.44, "guests'_spacing_along_their_rows_and_between_those_A": [9.0, 7.7], "doubts": ["Some of these results are doubtful; see the notes after them."], "results": {"r²SCAN": {"specific_resistance_fOhm_m2": 1.24, "conductance_per_fOhm_m2": 0.4128, "perfect_crystal's_ballistic_conductance_per_fOhm_m2": 0.845, "percent_of_channels_reflected": 51.2, "program's_estimate_of_the_k_sum's_error_in_the_conductance_percent": 0.8}, "PBEsol": {"specific_resistance_fOhm_m2": 1.17, "conductance_per_fOhm_m2": 0.4457, "perfect_crystal's_ballistic_conductance_per_fOhm_m2": 0.929, "percent_of_channels_reflected": 52.0, "program's_estimate_of_the_k_sum's_error_in_the_conductance_percent": 0.8}, "LAK": {"specific_resistance_fOhm_m2": 1.41, "conductance_per_fOhm_m2": 0.3615, "perfect_crystal's_ballistic_conductance_per_fOhm_m2": 0.737, "percent_of_channels_reflected": 50.9, "program's_estimate_of_the_k_sum's_error_in_the_conductance_percent": 0.6}, "PBEsol+SOC": {"specific_resistance_fOhm_m2": 1.29, "conductance_per_fOhm_m2": 0.3918, "perfect_crystal's_ballistic_conductance_per_fOhm_m2": 0.79, "percent_of_channels_reflected": 50.4, "program's_estimate_of_the_k_sum's_error_in_the_conductance_percent": 0.8}}, "clean_boundary's_specific_resistance_fOhm_m2": {"r²SCAN": 1.47, "PBEsol": 1.41, "LAK": 1.67, "PBEsol+SOC": 1.44}, "added_resistance_fOhm_m2": {"r²SCAN": -0.23, "PBEsol": -0.24, "LAK": -0.27, "PBEsol+SOC": -0.16}, "added_as_percent_of_the_clean": {"r²SCAN": -16, "PBEsol": -17, "LAK": -16, "PBEsol+SOC": -11}, "agreement": "All 4 methods with a value have it lower the resistance, by 11% to 17%.", "in_r²SCAN": {"guest's_neighbours_within_1.25_times_its_shortest_bonds_A": {"W": [2.25, 2.25, 2.42, 2.42, 2.46, 2.46]}, "widening_over_the_clean_boundary_A": 0.12, "grains'_slide_from_the_start_A": 0.0, "largest_change_in_a_distance_under_3.5_A_from_the_start_A": 0.02, "guest's_Bader_charge_e": -1.25}, "notes_on_the_results": {"doubts": ["In r²SCAN and PBEsol and LAK and PBEsol+SOC this cell or the clean one lacks the second, refined self-consistent run, so their difference is less sure."]}}, {"guests_per_nm2": 2.87, "guests'_spacing_along_their_rows_and_between_those_A": [4.5, 7.8], "doubts": ["Some of these results are doubtful; see the notes after them."], "results": {"r²SCAN": {"specific_resistance_fOhm_m2": 1.33, "conductance_per_fOhm_m2": 0.3977, "perfect_crystal's_ballistic_conductance_per_fOhm_m2": 0.844, "percent_of_channels_reflected": 52.9, "program's_estimate_of_the_k_sum's_error_in_the_conductance_percent": 0.7}, "PBEsol": {"specific_resistance_fOhm_m2": 1.27, "conductance_per_fOhm_m2": 0.4266, "perfect_crystal's_ballistic_conductance_per_fOhm_m2": 0.93, "percent_of_channels_reflected": 54.1, "program's_estimate_of_the_k_sum's_error_in_the_conductance_percent": 0.8}, "LAK": {"specific_resistance_fOhm_m2": 1.47, "conductance_per_fOhm_m2": 0.3534, "perfect_crystal's_ballistic_conductance_per_fOhm_m2": 0.736, "percent_of_channels_reflected": 52.0, "program's_estimate_of_the_k_sum's_error_in_the_conductance_percent": 0.6}, "PBEsol+SOC": {"specific_resistance_fOhm_m2": 1.43, "conductance_per_fOhm_m2": 0.3721, "perfect_crystal's_ballistic_conductance_per_fOhm_m2": 0.792, "percent_of_channels_reflected": 53.0, "program's_estimate_of_the_k_sum's_error_in_the_conductance_percent": 0.9}}, "clean_boundary's_specific_resistance_fOhm_m2": {"r²SCAN": 1.47, "PBEsol": 1.41, "LAK": 1.67, "PBEsol+SOC": 1.44}, "added_resistance_fOhm_m2": {"r²SCAN": -0.14, "PBEsol": -0.14, "LAK": -0.2, "PBEsol+SOC": -0.02}, "added_as_percent_of_the_clean": {"r²SCAN": -10, "PBEsol": -10, "LAK": -12, "PBEsol+SOC": -1}, "agreement": "The change is within our margin of 3% in some of the methods.", "in_r²SCAN": {"guest's_neighbours_within_1.25_times_its_shortest_bonds_A": {"W": [2.26, 2.26, 2.38, 2.38, 2.5, 2.5]}, "widening_over_the_clean_boundary_A": 0.22, "grains'_slide_from_the_start_A": 0.0, "largest_change_in_a_distance_under_3.5_A_from_the_start_A": 0.12, "guest's_Bader_charge_e": -1.24}, "notes_on_the_results": {"doubts": ["The methods differ by more than twofold on what the guest adds, so its size is unsettled.", "In r²SCAN and PBEsol and LAK and PBEsol+SOC this cell or the clean one lacks the second, refined self-consistent run, so their difference is less sure."]}}, {"guests_per_nm2": 5.75, "guests'_spacing_along_their_rows_and_between_those_A": [4.5, 3.9], "doubts": ["Some of these results are doubtful; see the notes after them."], "results": {"r²SCAN": {"specific_resistance_fOhm_m2": 1.78, "conductance_per_fOhm_m2": 0.3376, "perfect_crystal's_ballistic_conductance_per_fOhm_m2": 0.844, "percent_of_channels_reflected": 60.0, "program's_estimate_of_the_k_sum's_error_in_the_conductance_percent": 0.8}, "PBEsol": {"specific_resistance_fOhm_m2": 1.62, "conductance_per_fOhm_m2": 0.3707, "perfect_crystal's_ballistic_conductance_per_fOhm_m2": 0.931, "percent_of_channels_reflected": 60.2, "program's_estimate_of_the_k_sum's_error_in_the_conductance_percent": 1.0}, "LAK": {"specific_resistance_fOhm_m2": 2.02, "conductance_per_fOhm_m2": 0.2964, "perfect_crystal's_ballistic_conductance_per_fOhm_m2": 0.738, "percent_of_channels_reflected": 59.8, "program's_estimate_of_the_k_sum's_error_in_the_conductance_percent": 0.9}, "PBEsol+SOC": {"specific_resistance_fOhm_m2": 1.94, "conductance_per_fOhm_m2": 0.313, "perfect_crystal's_ballistic_conductance_per_fOhm_m2": 0.793, "percent_of_channels_reflected": 60.6, "program's_estimate_of_the_k_sum's_error_in_the_conductance_percent": 1.0}}, "clean_boundary's_specific_resistance_fOhm_m2": {"r²SCAN": 1.47, "PBEsol": 1.41, "LAK": 1.67, "PBEsol+SOC": 1.44}, "added_resistance_fOhm_m2": {"r²SCAN": 0.31, "PBEsol": 0.21, "LAK": 0.34, "PBEsol+SOC": 0.49}, "added_as_percent_of_the_clean": {"r²SCAN": 21, "PBEsol": 15, "LAK": 21, "PBEsol+SOC": 34}, "agreement": "All 4 methods with a value have it raise the resistance, by 15% to 34%.", "in_r²SCAN": {"guest's_neighbours_within_1.25_times_its_shortest_bonds_A": {"W": [2.36, 2.36, 2.41, 2.41, 2.42, 2.43]}, "widening_over_the_clean_boundary_A": 0.58, "grains'_slide_from_the_start_A": 1.29, "largest_change_in_a_distance_under_3.5_A_from_the_start_A": 1.36, "guest's_Bader_charge_e": -1.3}, "notes_on_the_results": {"doubts": ["From its start at the searched site the grains slid by 1.3 Å, and neighbours' distances changed by up to 1.4 Å. So the boundary has changed its form, and the added resistance includes that.", "The methods differ by more than twofold on what the guest adds, so its size is unsettled.", "In r²SCAN and PBEsol and LAK and PBEsol+SOC this cell or the clean one lacks the second, refined self-consistent run, so their difference is less sure.", "In the transmission's longer slab r²SCAN leaves a force of 0.12 eV/Å on a relaxed atom."]}}], "the_boundary": {"about": "In r²SCAN, for the clean boundary in the periodic bicrystal. A bond joins atoms within 3.83 Å. An atom is disturbed if its neighbours lie, as a root mean square, over a tenth of the shortest bond from their places in either grain.", "lattice_constants_A": [3.169, 3.169, 3.169], "energy_J_m2": 2.584, "excess_volume_A3_per_A2": 0.36, "repeat's_area_A2": 17.4, "the_boundary's_plane_is": "a mirror", "disturbed_atoms_per_nm2": 28.7, "net_bonds_missing_per_nm2": 23.0, "shortest_distances_A": {"bicrystal": {"W–W": 2.49}, "bulk": {"W–W": 2.74}}}, "structure_at_5.75_guests_per_nm2": {"guest's_place_among_the_atoms_between_counted_from_0": 10, "repeat_in_the_plane_A": [[4.4816, 0.0, 0.0], [2.2408, 3.8812, 0.0]], "lower_crystal": {"fills_the_heights_below_A": 4.301, "vectors_A": [[2.2408, -3.8812, 0.0], [4.4816, 0.0, 0.0], [2.2408, -1.2937, 0.9148]], "atoms_A": [["W", 4.507, 2.574, 6.589]]}, "atoms_between_A": [["W", 2.266, 1.28, 4.758], ["W", 2.267, 3.868, 5.675], ["W", 4.508, 2.574, 6.583], ["W", 2.269, 1.283, 7.509], ["W", 2.269, 3.867, 8.43], ["W", 4.507, 2.577, 9.325], ["W", 2.272, 1.279, 10.252], ["W", 0.019, 0.013, 11.165], ["W", 4.543, 2.566, 12.022], ["W", 2.15, 1.338, 13.022], ["S", 3.313, 3.261, 13.916], ["W", 5.547, 3.209, 14.83], ["W", 1.084, 0.779, 15.818], ["W", 3.334, 2.019, 16.684], ["W", 5.558, 3.335, 17.588], ["W", 1.079, 0.741, 18.523], ["W", 3.318, 2.038, 19.41], ["W", 5.562, 3.332, 20.336], ["W", 1.079, 0.744, 21.257], ["W", 3.321, 2.039, 22.176], ["W", 5.563, 3.331, 23.083], ["W", 1.083, 0.745, 24.002]], "upper_crystal": {"fills_the_heights_above_A": 24.458, "vectors_A": [[-2.2408, 3.8812, 0.0], [-4.4816, 0.0, 0.0], [-2.2408, 1.2937, 0.9148]], "atoms_A": [["W", 1.085, 0.744, 21.256]]}}, "run_times": ["r²SCAN relaxation between two leads, in our DFT code, 2 runs (37 to 38 atoms): 25 to 162 s each on 16 vCPUs (AMD EPYC, Intel Xeon).", "r²SCAN relaxation of a bicrystal and its third vector, in our DFT code, 2 runs (120 to 121 atoms): 61 to 107 s each on 32 vCPUs (AMD EPYC, AMD EPYC 9755).", "r²SCAN relaxation between two leads, in our DFT code, 2 runs (75 to 149 atoms): 193 to 888 s each on 32 vCPUs (Intel Xeon).", "r²SCAN transmission in our DFT code (213 atoms): 374 s on one H100.", "PBEsol transmission in our DFT code (213 atoms): 444 s on one H100.", "LAK transmission in our DFT code (213 atoms): 574 s on one H100.", "PBEsol+SOC transmission in our DFT code, 2 runs (107 to 213 atoms): 758 to 2,203 s each on one H100.", "r²SCAN transmission in our DFT code, 2 runs (53 to 54 atoms): 352 to 2,122 s each on 16 vCPUs (AMD EPYC 9755, Intel Xeon).", "PBEsol transmission in our DFT code, 2 runs (53 to 54 atoms): 243 to 1,464 s each on 16 vCPUs (AMD EPYC 9755, Intel Xeon).", "LAK transmission in our DFT code, 2 runs (53 to 54 atoms): 334 to 2,942 s each on 16 vCPUs (Intel Xeon).", "PBEsol+SOC transmission in our DFT code, 2 runs (53 to 54 atoms): 1,162 to 2,073 s each on 32 vCPUs (AMD EPYC, Intel Xeon).", "r²SCAN relaxation of a bicrystal and its third vector, in our DFT code, 4 runs (30 to 61 atoms): 9 to 346 s each on 16 vCPUs (AMD EPYC, Intel Xeon).", "r²SCAN transmission in our DFT code (107 atoms): 3,716 s on 32 vCPUs (Intel Xeon).", "PBEsol transmission in our DFT code (107 atoms): 1,935 s on 32 vCPUs (AMD EPYC).", "LAK transmission in our DFT code (107 atoms): 3,927 s on 32 vCPUs (Intel Xeon)."]}